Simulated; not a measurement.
{"formula": "LiNdGe", "space_group": "P-62m", "property": "electric field gradients and quadrupole couplings", "method": {"name": "r²SCAN", "program": "our DFT code", "known_error": "In our tests on 74 crystals, 83 quadrupole couplings of various elements lay typically 10% from the measured ones, and within 25% four times in five, though small ones can be far off."}, "notes": ["The gradients are for atoms at rest. Vzz is the tensor's principal value of largest size. A coupling is the size of eQVzz/h, for the isotope's tabulated quadrupole moment Q (Stone, IAEA, INDC(NDS)-0833, 2021). A site's number counts its element's sites in the structure's order.", "In our tests on five metals of lanthanides with 4f in the core, each relaxed in both codes, our DFT code's and VASP's gradients at atoms other than the lanthanide and Pt differed by up to a quarter, and small ones and their asymmetries by more.", "Any hyperfine field from the 4f moments of Nd is left out.", "The remaining notes are on the crystal's structure and ground state.", "Nd is calculated as trivalent, with its 4f electrons held in the core, so their moment and levels are left out. Its PAW file is pslibrary's, regenerated with an added f projector that was set by agreement with VASP."], "caution": "Some of these results are doubtful; see the notes after them.", "values": {"sites": {"Li": {"Vzz_1e21_V_per_m2": 0.05, "asymmetry": 0.5, "Vzz_axis": "at right angles to c", "isotope": "7Li", "quadrupole_coupling_size_MHz": 0.049, "highest_NQR_line_MHz": 0.026}, "Nd": {"Vzz_1e21_V_per_m2": null}, "Ge1": {"Vzz_1e21_V_per_m2": -2.7, "asymmetry": 0.0, "isotope": "73Ge", "quadrupole_coupling_size_MHz": 12.8, "highest_NQR_line_MHz": 2.13}, "Ge2": {"Vzz_1e21_V_per_m2": -1.78, "asymmetry": 0.0, "isotope": "73Ge", "quadrupole_coupling_size_MHz": 8.43, "highest_NQR_line_MHz": 1.41}}}, "structure": {"cell": {"a": 7.316, "c": 4.353}, "sites": [["Li", "3f", 0.2326, 0, 0], ["Nd", "3g", 0.5822, 0, 0.5], ["Ge", "1b", 0, 0, 0.5], ["Ge", "2c", "1/3", "2/3", 0]], "relaxed_in": "r²SCAN", "starting_structure": "a calculated one from the Materials Project"}, "ground_state": {"method": "r²SCAN", "program": "our DFT code", "energy_above_hull_meV_per_atom": 0, "magnetic_order_without_4f_moments": "none"}, "notes_on_the_results": {"notes": ["In 10²¹ V/m², Vzz comes out as +13.8 (asymmetry 0.31) at Nd. That isn't given as a value, since the 4f electrons are frozen as a round shell, which leaves out their own gradient.", "At Ge1 and Ge2, a coarser mesh of k-points may change the gradient by up to a quarter, or by 0.04 × 10²¹ V/m² where it is small.", "The remaining notes are on the crystal's structure and ground state.", "The ground state's bands, in r²SCAN, touch or overlap only slightly, and that functional can close a real gap."]}, "run_times": {"this_property": ["Our DFT code, r²SCAN single point with electric field gradients (9 atoms, 2,299 k-points): 15 s on 16 vCPUs (AMD EPYC).", "Our DFT code, r²SCAN single point with electric field gradients (9 atoms, 1,215 k-points): 38 s on 4 vCPUs (AMD EPYC).", "Together these used 6.5 vCPU-minutes."]}}